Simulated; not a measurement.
{"property": "adsorption energy", "adsorbate": "N2", "adsorbate_name": "nitrogen", "adsorbate_formula": "N2", "surface": "bare cubic TaN(100), distorted", "series": ["Adsorption of light diatomic gases on bare cubic TaN(100), distorted, changing the molecule"], "definition": "The energy of the slab with one adsorbate, less those of the relaxed clean slab and the free adsorbate, so that a negative one means binding. It has no zero-point, thermal or spin–orbit term.", "method": "Plane-wave PAW DFT, with a dipole correction and Gaussian smearing of 0.2 eV, extrapolated to none. r²SCAN+rVV10 relaxed the slabs at a cutoff of 570 eV with a Γ-centred 3×3 mesh. rev-vdW-DF2, vdW-DF2 and RPBE each relaxed the lowest structure and its references again, with no search of its own (so a looser form may be lower in it) and with the slab scaled to its own lattice, at 510 eV (570 for vdW-DF2). The free adsorbate is in a box, at Γ with 0.01 eV of smearing. The DFT code's cutoffs are the middle of a smooth edge, and its single points have its search for lower electronic states. The slab's runs have no spin.", "slab": "The slab was cut from the bulk crystal, with 3 atomic layers. The lowest is held at the bulk's places. The best arrangements from annealing with the learned potential PET-MAD-S were at most 0.01 eV lower in DFT. Its cell has 48 Ta and 48 N, and one adsorbate on one side, which is 0.65 per nm².", "search": "The learned potential PET-MAD with D3 and another learned potential proposed poses from 208 starts and 24 further moves. DFT took a few steps in 5 trials, and went on to relax 3. The search was for the whole molecule, and didn't look for its reactions, whose products may lie much lower. Starts were put in contact, so a barrier may lie between the gas and a structure here.", "known_errors": "Against 5 measured energies of small molecules on RuO₂, IrO₂ and TiN, r²SCAN+rVV10 failed our check. It missed them by 0.47 eV on average (41% of their mean), mostly binding too strongly. The other methods' errors in the energies were 31% in rev-vdW-DF2, 17% in vdW-DF2 and 36% in RPBE. Against the RPA on its own structures, on Cu, Ru, Mo and TiN, r²SCAN+rVV10 bound molecules more strongly by 0.42 eV on average (44%, in 38 cases), and atoms and radicals by 0.45 eV (12%, in 17). rev-vdW-DF2 did so by 21% and 13%. In 70 random cases, two searches that were at least as thorough as this one differed by over 0.05 eV in five (by up to 1.2 eV, or about 50%), and in a sixth only one of them found a minimum with the molecule whole. So a lower structure is missed in a few per cent or more. In 25 cases, 1.3 to 2 times the area moved the energy by 0.02 eV on average (1%), and 0.19 at most. On ten metallic faces two more held layers moved CO's and O's energies by 0.06 eV on average (2%), and by 0.13 at most. ", "notes": ["Real cubic TaN has vacancies. This perfect, thin slab distorts, which lifts one top N in four and lowers the energy by about 0.17 eV for each top Ta. That pattern is this cell's, not a measured one, and an adsorbate can change it.", "The energies here count from a higher, metastable form."], "adsorption_energy_eV": {"r²SCAN+rVV10": -0.69, "rev-vdW-DF2": -0.52, "RPBE": 0.07}, "in_r²SCAN+rVV10": {"geometry": {"about": "A bond here is a distance within 0.4 Å of the sum of two covalent radii, or 0.3 Å with H.", "binding": "1 of its N is bonded to 2 Ta of the surface; 1 of its N is bonded to 1 Ta of the surface.", "bonds_to_the_surface": {"adsorbate N to surface Ta (which had 5 N among its neighbours)": {"ang": [2.01, 2.17, 2.29], "bond_index_ICOBI": [0.88, 0.61, 0.3]}}, "height_of_its_lowest_N_over_the_outermost_N_ang": 1.26, "its_most_changed_bonds_free_and_adsorbed_ang": {"N–N": [[1.092, 1.2]]}, "largest_move_in_the_slab_but_for_H_ang": {"N": 0.56}, "shortest_distance_to_its_periodic_images_ang": 11.32}, "parts_of_the_energy_eV": {"straining_the_slab": 0.96, "straining_the_adsorbate": 0.68, "joining_the_two_in_those_shapes": -2.33}, "rVV10's_term_within_the_whole_eV": -0.17, "bader_charges_e": {"net_on_the_adsorbate's_atoms": -0.94, "at_its_closest_bonds_before_and_after": {"adsorbate N": [0.0, -0.58], "surface Ta (which had 5 N among its neighbours)": [1.82, 1.93]}}, "dipole_of_the_free_adsorbate_debye": 0.0, "work_function_clean_and_covered_eV": [3.35, 3.67], "d_band_centre_of_the_clean_site_from_the_fermi_level_eV": {"Ta": 0.56}, "vibrations": {"about": "Harmonic and unscaled. The slab is fixed. Modes against the surface are rough, and those under 100 cm⁻¹ aren't listed.", "free_per_cm": [2430], "adsorbed_per_cm": [1584, 535, 441, 390, 290, 175], "change_of_zero_point_energy_on_adsorption_eV": 0.06}, "other_relaxed_structures": [{"binding": "1 of its N is bonded to 1 Ta of the surface.", "closest_bonds": ["adsorbate N to surface Ta (which had 5 N among its neighbours), 2.11 Å"], "energy_from_the_same_zero_eV": -0.67}], "structure": {"about": "In Å, from the slab's nearest atom, with z along the outward normal.", "cell_ang": [[12.409, 0.0, 0.0], [0.0, 12.409, 0.0], [0.0, 0.0, 22.0]], "adsorbate": ["N -0.11 2.23 2.13", "N -0.05 1.14 1.65"], "nearest_atoms_of_the_slab": ["Ta 0.00 0.00 0.00", "Ta 0.01 2.75 0.03", "N 1.80 1.42 0.01", "N -1.76 1.43 -0.18", "N 1.48 4.48 0.13", "N -1.61 4.51 -0.05", "N 1.49 -1.68 0.13", "N -1.60 -1.69 -0.04", "Ta 3.10 -0.25 -0.24", "Ta -3.27 -0.25 -0.18"]}}, "as_the_other_functionals_relaxed_it": {"rev-vdW-DF2": {"lattice_longer_by_percent": 0.4, "bond_from_its_N_to_Ta_ang": 2.03}, "vdW-DF2": {"lattice_longer_by_percent": 2.9, "bond_from_its_N_to_Ta_ang": 2.06, "note": "Relaxed again without the adsorbate, its slab ended 0.05 eV below its first form in this functional, and its energies count from that lower one."}, "RPBE": {"lattice_longer_by_percent": 1.2, "bond_from_its_N_to_Ta_ang": 2.03}}, "orbital_levels_from_the_vacuum_eV": {"about": "An empty level within 1.2 eV of the vacuum is left out.", "r²SCAN+rVV10": {"free_adsorbate": {"highest_filled": -10.7, "lowest_empty": -1.54}}}, "runs_below": "They are those on the slab with its adsorbate, and any that ran out of memory. The references' had like inputs, and are left out with their warnings. The first steps were stopped after six on purpose, which the DFT code can call a failure.", "run_times": ["run in the DFT code that needed more memory, 14 runs: 147 to 562 s each on 8 vCPUs (AMD EPYC).", "relaxations with a learned potential, and not DFT (98 atoms): 10 s on one shared H100.", "search for poses with the learned potential PET-MAD-S 1.6.0 and D3 (98 atoms): 599 s on 16 vCPUs (AMD EPYC).", "r²SCAN+rVV10 first steps from several poses in the DFT code, 2 runs (98 atoms): 415 to 1,648 s each on 16 vCPUs (AMD EPYC).", "r²SCAN+rVV10 relaxation, 3 runs (98 atoms): 230 to 754 s each on 16 vCPUs (AMD EPYC).", "r²SCAN+rVV10 forces at displaced structures, for vibrations, in the DFT code (98 atoms): 1,491 s on 16 vCPUs (AMD EPYC).", "r²SCAN+rVV10 single point, 2 runs (98 atoms): 408 to 1,069 s each on 16 vCPUs (AMD EPYC).", "rev-vdW-DF2 relaxation (98 atoms): 343 s on 16 vCPUs (AMD EPYC).", "rev-vdW-DF2 single point (98 atoms): 113 s on 16 vCPUs (AMD EPYC).", "vdW-DF2 relaxation (98 atoms): 819 s on 16 vCPUs (AMD EPYC).", "vdW-DF2 single point (98 atoms): 165 s on 16 vCPUs (AMD EPYC).", "RPBE relaxation (98 atoms): 567 s on 8 vCPUs (AMD EPYC).", "RPBE single point (98 atoms): 97 s on 16 vCPUs (AMD EPYC)."]}